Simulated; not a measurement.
{"material": "HfSi on ZnS(110)", "family": "semiconductors under one contact", "design": {"semiconductor": "ZnS", "face": "(110)", "contact": "HfSi"}, "name": "HfSi on ZnS(110)", "semiconductor": "ZnS", "semiconductor_face": "(110)", "contact": "HfSi", "contact_structure": "FeB type", "contact_space_group": "Pnma", "spin": "none, so any magnetic order is left out", "terminating_element": null, "segregated_element": null, "method": "Periodic cells of alternating semiconductor and contact, each with two interfaces and its own orientation of the contact, which takes the strain. The learned potential PET-MAD chose each cell's endings and arrangement. Our DFT code then relaxed all but the semiconductor's middle in r²SCAN (PAW, 480 eV). A barrier joins r²SCAN's Fermi level to the bulk's HSE06 band edges through the electrostatic potential in that middle, with spin–orbit coupling in the valence edge. It and the interface energy are means of the cell's two interfaces. The interface energy is against the bulk semiconductor and the strained contact, whose strain energy is the learned potential's, at the chemical potentials given, which are in the middle of any range that is left free, and against the pure element for any added atoms. That with no reservoir has each cell at the potentials that favour it least, of those that the two crystals allow. A relaxation has settled once its forces are under 0.12 eV/Å and the next step promises under 0.03 eV, or once they are under 0.35 eV/Å and two steps have gained under 0.03 eV.", "check_against_measurements": {"summary": "The calculated electron barriers were compared with 84 published values, for cleanly laid metals and a few silicides on 16 semiconductors, and their difference between two semiconductors under one contact was 0.42 eV off (root mean square), or 0.38 eV without two partly finished cases. Diamond, SiC, GaN and ZnO were then set aside, as their barriers had been 0.6 to 1.2 eV off in separate checks of changing the contact, and on the other eleven it was 0.30 eV off, against 0.58 eV for predicting none, with barriers that were 0.16 eV too low on average, and nearly 0.4 eV on ZnS, ZnTe and CdTe. The difference between two contacts on one III–V crystal was worse than predicting none, and so was that between two nitrides or other such compounds on Si or Ge. On Ge, counting a later comparison, six of the seven contacts that were calculated under 0.35 eV measure 0.49 to 0.60. The ordered alloys, InAs, GaSb, AlSb, AlP, BP, BAs, BeTe, CdSe, the polar faces of CdS, compound contacts on any of these but Si and Ge, hole barriers, interface energies and the effect of changing the face are unchecked.", "properties": {"electron barrier": {"bar": "missed, with an error in a change of 0.42 eV, against a bar of 0.40 and 1.50 for predicting no change, once two partly finished cases are counted", "least_change_taken_as_resolved": "0.45 eV"}}, "failed": {"a barrier's change between two contacts on one III–V crystal": "an error in a change of 0.22 eV, against a bar of 0.40 and 0.17 for predicting no change", "a barrier's change between two nitrides or other such compounds on Si or Ge": "an error in a change of 0.36 eV, against a bar of 0.40 and 0.26 for predicting no change"}}, "notes": ["every interface is clean and at 0 K; the search lets the outer 3 to 4 Å of each crystal mix, which for a reactive metal can take up most or all of the contact, as that may be only 11 Å thick", "the search is short and can miss the lowest arrangement, and the barriers have no image lowering or band bending", "the k-mesh is shifted to leave out the zone's centre, so states at a band's very edge aren't sampled; a negative barrier means that the Fermi level lies in the band, and its size is rough", "VASP supplied the band edges' small steps from the k-mesh to the true extrema, and the spin–orbit shift"], "caution": "Some of these results are doubtful; see the notes after them.", "electron_barrier_eV": 0.24, "hole_barrier_eV": 3.12, "hse06_band_gap_eV": 3.36, "interface_energy_J_per_m2": -0.29, "interface_energy_with_no_reservoir_J_per_m2": 1.14, "values_are": "means over the cells", "cells_without_a_result": 0, "barrier_standard_error_eV": 0.14, "barrier_standard_error_is": "from the 0.14 eV by which such a contact's cells usually scatter", "chemical_potentials_against_the_elements_eV": {"Zn": -0.98, "S": -0.98, "Hf": -0.86, "Si": -0.86}, "cells": [{"contact_face": "(100)", "contact_strains_percent": [3.1, 1.0], "area_angstrom2": 41.1, "formula": "Hf20S28Si16Zn24", "electron_barrier_eV": 0.24, "hole_barrier_eV": 3.12, "interface_energy_J_per_m2": -0.29, "rough_electron_barriers_at_the_semiconductors_upper_and_lower_faces_from_the_field_in_its_middle_eV": [0.32, 0.16], "k_mesh": [4, 4, 1], "largest_force_eV_per_angstrom": 0.047, "relaxation_settled": true, "thickest_mixed_layer_angstrom": 0.0, "contact_atoms": 36, "contact_atoms_over_3.6_angstrom_from_the_semiconductors": 24, "structure_from_the_learned_potential": {"lattice_angstrom": [[3.81, 5.388, 0.0], [-3.81, 5.388, 0.0], [0.001, -5.42, 40.419]], "species": ["Si", "Si", "Si", "Si", "Hf", "Hf", "Hf", "Hf", "S", "S", "S", "S", "Zn", "Zn", "Zn", "Zn", "S", "S", "S", "S", "Zn", "Zn", "S", "S", "Zn", "Zn", "S", "S", "Zn", "Zn", "S", "S", "Zn", "Zn", "S", "S", "Zn", "Zn", "S", "S", "Zn", "Zn", "S", "S", "Zn", "Zn", "S", "S", "Zn", "Zn", "S", "S", "Zn", "Zn", "Zn", "Zn", "S", "S", "S", "S", "Hf", "Hf", "Hf", "Hf", "Si", "Si", "Si", "Si", "Hf", "Hf", "Hf", "Hf", "Si", "Si", "Si", "Si", "Hf", "Hf", "Hf", "Hf", "Si", "Si", "Si", "Si", "Hf", "Hf", "Hf", "Hf"], "cartesian_positions_angstrom": [[3.804, 5.608, -14.454], [-0.005, 5.608, -14.454], [-1.911, 7.031, -13.793], [1.899, 7.031, -13.792], [1.898, 4.236, -13.072], [-1.912, 4.237, -13.072], [-0.005, 1.559, -11.938], [-0.007, 6.947, -11.938], [-0.006, 9.556, -11.306], [-0.006, 4.168, -11.306], [-1.904, 6.836, -9.756], [1.906, 6.835, -9.756], [0.004, 10.803, -9.326], [0.005, 5.415, -9.326], [1.906, 8.084, -7.713], [-1.904, 8.084, -7.713], [0.002, 4.034, -7.558], [0.002, 9.422, -7.557], [-1.904, 6.758, -5.782], [1.906, 6.758, -5.782], [-3.808, 5.414, -5.659], [0.002, 5.414, -5.659], [0.0, 9.429, -3.81], [0.0, 4.041, -3.81], [1.905, 2.694, -3.81], [1.905, 8.082, -3.81], [-1.905, 6.735, -1.905], [1.905, 6.735, -1.905], [0.0, 0.0, -1.905], [0.0, 5.388, -1.905], [0.0, 9.429, 0.0], [0.0, 4.041, 0.0], [-1.905, 8.082, 0.0], [-1.905, 2.694, 0.0], [-1.905, 6.735, 1.905], [1.905, 6.735, 1.905], [-3.81, 5.388, 1.905], [0.0, 5.388, 1.905], [0.0, 9.429, 3.81], [0.0, 4.041, 3.81], [1.905, 2.694, 3.81], [-1.905, 2.694, 3.81], [-1.905, 6.718, 5.706], [1.905, 6.718, 5.706], [-3.81, 5.368, 5.722], [0.0, 5.368, 5.722], [0.001, 4.043, 7.684], [0.001, 9.431, 7.685], [-1.904, 8.09, 7.56], [1.906, 8.09, 7.56], [-1.904, 6.704, 9.456], [1.906, 6.704, 9.455], [0.002, 5.365, 9.615], [0.002, 10.753, 9.616], [-1.899, 8.083, 11.222], [1.916, 8.083, 11.222], [0.003, 4.114, 11.656], [0.002, 9.501, 11.658], [-1.913, 6.832, 13.199], [1.897, 6.832, 13.199], [1.903, 4.22, 13.835], [-1.92, 4.22, 13.835], [-0.008, 1.508, 14.968], [-0.008, 6.899, 14.968], [-0.008, 4.303, 15.684], [-0.008, 9.692, 15.691], [-1.912, 2.879, 16.35], [1.897, 2.878, 16.35], [1.896, 5.594, 17.217], [-1.912, 5.595, 17.217], [-0.007, 2.912, 18.268], [-0.007, 8.3, 18.269], [-0.006, 0.15, 19.164], [-0.006, 5.537, 19.164], [1.898, 6.993, 19.735], [-1.912, 6.993, 19.735], [1.899, 4.237, 20.641], [-1.912, 4.237, 20.641], [-0.006, 1.546, 21.674], [-0.006, 6.934, 21.674], [-0.007, 9.691, 22.58], [-0.007, 4.303, 22.58], [-1.911, 2.846, 23.152], [1.899, 2.846, 23.152], [1.9, 5.607, 24.046], [-1.91, 5.607, 24.046], [-0.005, 2.906, 25.098], [-0.006, 8.294, 25.098]]}, "structure_relaxed_in_r2scan": {"lattice_angstrom": [[3.81, 5.388, 0.0], [-3.81, 5.388, 0.0], [-0.002, -5.449, 40.39]], "species": ["Si", "Si", "Si", "Si", "Hf", "Hf", "Hf", "Hf", "S", "S", "S", "S", "Zn", "Zn", "Zn", "Zn", "S", "S", "S", "S", "Zn", "Zn", "S", "S", "Zn", "Zn", "S", "S", "Zn", "Zn", "S", "S", "Zn", "Zn", "S", "S", "Zn", "Zn", "S", "S", "Zn", "Zn", "S", "S", "Zn", "Zn", "S", "S", "Zn", "Zn", "S", "S", "Zn", "Zn", "Zn", "Zn", "S", "S", "S", "S", "Hf", "Hf", "Hf", "Hf", "Si", "Si", "Si", "Si", "Hf", "Hf", "Hf", "Hf", "Si", "Si", "Si", "Si", "Hf", "Hf", "Hf", "Hf", "Si", "Si", "Si", "Si", "Hf", "Hf", "Hf", "Hf"], "cartesian_positions_angstrom": [[3.808, 5.633, -14.498], [-0.004, 5.634, -14.497], [-1.908, 7.068, -13.853], [1.902, 7.064, -13.775], [1.901, 4.276, -13.116], [-1.907, 4.282, -13.116], [0.063, 1.598, -11.955], [-0.07, 6.982, -11.954], [-0.002, 9.584, -11.342], [-0.005, 4.196, -11.341], [-1.906, 6.813, -9.709], [1.903, 6.809, -9.697], [-0.014, 10.761, -9.358], [0.011, 5.373, -9.356], [1.904, 8.058, -7.722], [-1.905, 8.062, -7.722], [-0.002, 4.019, -7.547], [0.001, 9.408, -7.548], [-1.905, 6.753, -5.749], [1.904, 6.753, -5.747], [-3.811, 5.412, -5.678], [0.0, 5.412, -5.678], [0.0, 9.429, -3.81], [0.0, 4.041, -3.81], [1.905, 2.694, -3.81], [1.905, 8.082, -3.81], [-1.905, 6.735, -1.905], [1.905, 6.735, -1.905], [0.0, 0.0, -1.905], [0.0, 5.388, -1.905], [0.0, 9.429, 0.0], [0.0, 4.041, 0.0], [-1.905, 8.082, 0.0], [-1.905, 2.694, 0.0], [-1.905, 6.735, 1.905], [1.905, 6.735, 1.905], [-3.81, 5.388, 1.905], [0.0, 5.388, 1.905], [0.0, 9.429, 3.81], [0.0, 4.041, 3.81], [1.905, 2.694, 3.81], [-1.905, 2.694, 3.81], [-1.905, 6.719, 5.694], [1.904, 6.719, 5.694], [-3.81, 5.37, 5.736], [-0.0, 5.37, 5.734], [-0.001, 4.027, 7.642], [-0.001, 9.416, 7.648], [-1.907, 8.073, 7.578], [1.905, 8.073, 7.578], [-1.904, 6.681, 9.445], [1.901, 6.681, 9.445], [-0.002, 5.33, 9.617], [-0.001, 10.724, 9.621], [-1.939, 8.036, 11.258], [1.933, 8.037, 11.258], [-0.003, 4.07, 11.562], [-0.003, 9.464, 11.597], [-1.907, 6.85, 13.247], [1.898, 6.849, 13.246], [2.068, 4.25, 13.873], [-2.078, 4.248, 13.873], [-0.005, 1.522, 15.029], [-0.005, 6.934, 15.029], [-0.005, 4.318, 15.608], [-0.005, 9.705, 15.819], [-1.908, 2.894, 16.411], [1.898, 2.893, 16.411], [1.897, 5.621, 17.235], [-1.907, 5.621, 17.235], [-0.005, 2.949, 18.315], [-0.005, 8.331, 18.333], [-0.006, 0.184, 19.181], [-0.005, 5.562, 19.168], [1.903, 7.024, 19.756], [-1.914, 7.024, 19.757], [1.9, 4.263, 20.616], [-1.91, 4.263, 20.615], [-0.005, 1.566, 21.697], [-0.006, 6.952, 21.694], [-0.004, 9.715, 22.551], [-0.007, 4.329, 22.549], [-1.911, 2.868, 23.125], [1.9, 2.864, 23.131], [1.9, 5.63, 23.985], [-1.911, 5.632, 23.994], [-0.004, 2.923, 25.07], [-0.006, 8.311, 25.069]]}}], "notes_on_the_results": {"notes": ["in cell 1 the two interfaces together are rich in the semiconductor's anions, as the search could choose among a face's endings and add atoms; a real contact with fewer to draw on could have another barrier", "at electron barriers under 0.21 eV the Fermi level is inside r²SCAN's own conduction band, whose electrons may hold the barrier up", "a negative interface energy may mean that the two crystals gain by reacting, or may come from where a free chemical potential was put in its range. The barrier is that of the arrangements found, and another search could give a different one", "the search could add or remove atoms at the chemical potentials given, as if from a reservoir, and the interface energy includes what that gained; had the two crystals been their only source, with pure elements left over, the same cells would give 1.14 J/m², or less if those elements reacted in turn", "the calculated gap is 0.2 to 0.4 eV narrower than the measured one"]}, "run_times": ["structure search with the learned potential PET-MAD, 3 runs (84 to 114 atoms): 443 to 801 s each on 16 vCPUs (AMD EPYC).", "r²SCAN relaxation in our DFT code (88 atoms): 425 s on 16 vCPUs (Intel Xeon).", "r²SCAN single point in our DFT code (88 atoms): 191 s on 16 vCPUs (AMD EPYC)."]}